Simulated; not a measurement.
{"formula": "CdFe2O4", "space_group": "Fd-3m", "property": "relaxed structure and ground state", "method": {"name": "PBE+D3", "program": "dft", "in_general": "The crystal is relaxed with density functional theory in a plane-wave PAW code, using PBE+D3, with spin. That is PBE, a GGA functional, with the D3(BJ) correction for dispersion forces. DFT starts from a learned potential's guess (PET-MAD or PET-OMat) where that lies near the starting structure, and from the starting structure too where the guess goes far. A few collinear magnetic orders are tried wherever a moment survives, and the relaxation keeps the starting symmetry unless such an order lowers it. All this is at 0 K, for perfectly ordered crystals, without zero-point energy, spin–orbit coupling or a Hubbard U."}, "values": {"volume_Å3_per_atom": 11.88, "density_g_per_cm3": 5.75, "formation_energy_eV_per_atom": -1.155, "band_gap_eV": 0.46, "least_direct_gap_eV": 0.52, "magnetic_order": "antiferromagnetic", "net_spin_moment_μB_per_formula_unit": 0.0, "largest_atomic_spin_moment_μB": 3.6}, "structure": {"origin_choice": 2, "cell": {"a": 8.729}, "sites": [["Cd", "8a", 0.125, 0.125, 0.125], ["Fe", "16d", 0.5, 0.5, 0.5], ["O", "32e", 0.2679, 0.2679, 0.2679]], "relaxed_in": "PBE+D3", "starting_structure": "a calculated one from the Materials Project", "before_relaxation": {"space_group": "Fd-3m", "origin_choice": 2, "cell": {"a": 8.736}, "sites": [["Cd", "8a", 0.125, 0.125, 0.125], ["Fe", "16d", 0.5, 0.5, 0.5], ["O", "32e", 0.2672, 0.2672, 0.2672]]}}, "notes_on_the_results": {"notes": ["Relaxed CdFe₂O₄: space group Fd-3m, 14 atoms in the primitive cell, 11.88 Å³ per atom, 5.75 g/cm³", "Neighbours: Cd has 4 O at 2.16 Å [CdO₄ tetrahedron]. Fe has 6 O at 2.04 Å [FeO₆ octahedron, angles 81 to 99°]. O has 3 Fe at 2.04 Å and 1 Cd at 2.16 Å. The shortest Fe–Fe distance is 3.09 Å, Cd–Fe 3.62 Å and Cd–Cd 3.78 Å.", "Formation energy: −1.155 eV per atom, from hcp Cd (space group P6_3/mmc), ferromagnetic bcc Fe (space group Im-3m) and O₂ molecules.", "Magnetism: antiferromagnetic, with no net moment. Spins are opposed in 2/3 of the Fe–Fe pairs at 3.09 Å. The spins form (210) layers 1.0 Å apart, two up and two down. The moments within atomic spheres, whose radii are about 0.4 of each atom's shortest bond and so grow with it, are Fe ±3.60, O ±0.07 μB.", "This is the lowest state found from 14 collinear starts. On the structure relaxed from parallel spins, rougher runs with fewer k-points give the states these energies in meV per Fe, by the share of Fe–Fe pairs that are opposed: this order (2/3 at 3.10 Å and 1/3 at 5.36 Å), −166; 2/3 at 3.10 Å and 2/3 at 5.36 Å, −153; half at 3.10 Å and half at 5.36 Å, −114; 1/3 at 3.10 Å and 2/3 at 5.36 Å, −107; parallel, 0. With each relaxed and with the full k-points, this state lies 177 meV per Fe below parallel spins. The list leaves out the state without moments, which lies at +552. In the list, the states at −114 and 0 are metals.", "This order strains the crystal by up to 1.3% and shifts atoms by up to 0.02 Å, which is averaged out in the structure above. Before that averaging, Fe has 6 O (4 at 2.03 and 2 at 2.06 Å).", "Band gap (PBE+D3): 0.46 eV, indirect. The least direct gap is 0.52 eV. That is in the zone of the magnetic cell, which is twice as large as the crystal's primitive cell and folds its bands."]}, "run_times": {"this_calculation": ["PBE+D3 single point, 21 runs: from 5 s (14 atoms, 5×5×5 k-mesh, light settings) to 37 s (28 atoms, 108 k-points, spin-polarised) on 4 vCPUs, summing to 4.1 min.", "PBE+D3 single point (14 atoms, 8×8×8 k-mesh, spin-polarised): 19 s on 16 vCPUs (Intel Xeon).", "PBE+D3 relaxation, 2 runs (14 atoms, 6×6×6 k-mesh): 11 s (6 steps) and 14 s (spin-polarised, 5 steps) on 4 vCPUs.", "PBE+D3 relaxation, 5 runs (spin-polarised): from 9 s (14 atoms, 5×5×5 k-mesh, 6 steps) to 21 s (28 atoms, 64 k-points, 5 steps) on 16 vCPUs (Intel Xeon), summing to 74 s.", "PBE+D3 single point with band energies, 3 runs (28 atoms, 108 k-points, spin-polarised): from 23 s (bands at 6 k-points) to 40 s (bands at 62 k-points) on 16 vCPUs (Intel Xeon), summing to 90 s.", "s-dftd3, D3 dispersion energies at several volumes (14 atoms): 1 s on 4 vCPUs (AMD EPYC).", "Together these used 67 vCPU-minutes."]}}